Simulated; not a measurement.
{"what": "The least recoil energy that knocks HfF₄(OH₂) off a surface, as in sputtering and in the ion step of plasma atomic layer etching", "surface": "a rearranged form of amorphous HfO₂ with F, then modified (added HF: 4 in the cell, or 3.3 per nm²)", "kick": "It's given to the group HfF₄(OH₂), led by its Hf, with ligands that it shared with its neighbours, along the outward normal. All its atoms get the same velocity, whereas a real collision usually hits one. Of a recoil of the Hf alone, only 66% would be the motion of the group as a whole, so its threshold could be quite different.", "series": "Other records change the material, its ending, the modifier, its coverage, the kicked atoms or the angle.", "method": "Born–Oppenheimer molecular dynamics in plane-wave PAW DFT, with r²SCAN in VASP, a cutoff of 400 eV and no dipole correction. It has Γ alone, Gaussian smearing of 0.08 eV, whose free energy it follows, and the PAW files F, H, Hf_pv and O.", "search": "The kicked atoms are given one common velocity, and the rest start still, at 0 K. Velocity Verlet moves them on VASP's forces, with no thermostat and a time step that keeps each move under about 0.1 Å. As bonds stretch, the electrons are solved again from spin-polarised starts, and a lower state is taken. A trial near the threshold then goes back to about where that state became the lower. The energy that it still gains is added to the outward motion of the kicked atoms and their ligands. A trial ends once the leading atom has turned back, or has come clear, with whatever it carries, by 2.5 Å more than the covalent radii's sum and at least 4 Å, or by 0.8 Å less once it's over the whole slab and pulled by under 0.2 eV/Å. One that does neither in 1.6 ps or 700 steps, or that nears the slab's next image, counts as not leaving. One that is clear counts as leaving if it has energy to spare. That is its kinetic energy along the normal, less the binding that remains and the numerical drift of the total energy, of which a hot molecule, or one with atoms that weren't kicked, is charged only its rise's share. The binding comes from the slab and the fragment calculated apart, each neutral and as it stands. Kicks are tried until one that takes it off and one that doesn't lie within 6%. That assumes that a stronger kick never does less, which can fail where the atom runs into others or can take them with it. Where that seemed likely, a weaker kick was tried too.", "limits": "This is one site and one direction, and counts only the first flight. What leaves is taken to be neutral, and the electrons stay in their lowest state that was found. Their total spin is free to change, which a real flight may be too quick for, and would then cost more. There are no vibrations, which would spread the threshold, and no spin–orbit coupling, which would lower it for a heavy open-shell atom. It isn't the ion energy at which sputtering begins, since an ion passes on only part of its energy, and that has to be turned outwards.", "check_against_measurements": "Three thresholds in r²SCAN were checked against electron-beam damage. A threshold's largest part is the energy to free an atom, which was checked by 24 elements' cohesive energies, without zero-point or spin–orbit terms. In r²SCAN those are a mean of 0.36 eV (6%) off, and the differences between elements 0.51 eV (25%), of which 94% have the right sign. The three thresholds meet the marks that were set beforehand, and those differences miss theirs, of 20%. Neither check has a surface of this sort, so it's unchecked.", "slab": "Hf₂₈F₁₂H₁₀O₅₅, over 119 Å². The slab was cut from a glass that the learned potential PET-MAD-S 1.6 quenched from the melt, and that r²SCAN+rVV10 relaxed to zero stress. Its lower part is held, and carries three split water molecules. That potential placed the water, and annealed the slab, and r²SCAN+rVV10 then chose among several forms. The top's F atoms took the places of the hydroxyls from four split water molecules. This is one patch of 1.2 nm² of one glass, whose sites differ from each other and from other patches'. All that, and any count in its name, describes the surface as it was first made. A further search with nothing added, on learned potentials and then in DFT, found a rearranged form, which is the start here. Its energy against the first, in eV a cell, is -0.29 in r²SCAN+rVV10, -0.28 in RPBE and -0.23 in rev-vdW-DF2. Back bonds broken: 5 Hf–F and 4 Hf–O. New ones: 3 Hf–O and 4 Hf–F. A real surface needn't have this form. The modified layer is the lowest, in r²SCAN+rVV10 in our DFT code, of those that learned potentials proposed after 7,549 trial structures. A plasma leaves a layer that is less ordered, and often thicker. Its lattice is r²SCAN+rVV10's, from our DFT code. Its free atoms were relaxed in r²SCAN in VASP, to a largest force of 0.03 eV/Å.", "threshold_in_r²SCAN": {"eV": 10.1, "between_eV": [9.879, 10.32], "found": "as the middle of those two kicks, to within 2.2%", "the_Hf_leaves_just_above_it_as": "HfF₄(OH₂)", "ratio_to_the_frozen_removal_energy": 1.18}, "doubts": ["Some of these results are doubtful; see the notes after them."], "the_kicked_atoms": {"about": "In r²SCAN, before the kick. Bonds are judged by distance, up to 1.25 times the covalent radii's sum, but none is counted between a compound's cations, and only one for an H on a non-metal. Bader's charges scatter by about 0.1 e between like atoms.", "kicked_mass_Da": 272.5, "depth_of_the_Hf_under_the_highest_atom_Å": 1.57, "bonds_to_the_rest_Å": {"Hf–F": [2.06, 2.16], "F–Hf": [2.04, 2.09]}, "bonds_within_the_group_Å": {"Hf–O": [2.19], "Hf–F": [1.88, 1.92, 2.19, 2.21], "O–H": [0.97, 1.0]}, "Bader_charges_e": {"the_kicked_Hf": 2.77, "the_whole_group": 0.01, "mean_of_the_atoms_that_hold_it": {"F": -0.76, "Hf": 2.69}}, "the_slab's_gap_on_these_k_points_eV": 4.41}, "frozen_removal_energy": {"about": "The energy to take the kicked atoms far away with every atom frozen, theirs and the slab's, as single points on the r²SCAN structure. The slab and the free atoms are each neutral, and each the lowest that a few starting spins led to. The other methods start from r²SCAN's electronic states, and only rVV10 has long-range dispersion. Nothing relaxes, so it's more than a desorption energy.", "eV": {"r²SCAN": 8.56, "r²SCAN+rVV10": 9.03, "PBEsol": 8.02, "RPBE": 6.28, "HSE06": 8.16}, "the_methods": "agree that it costs energy", "spread_eV": 2.74, "spread_%_of_r²SCAN's": 32.1, "moments_in_r²SCAN_μB": {"free HfF₄(OH₂)": 0, "the slab that is left": 0.0}}, "trials_in_r²SCAN": [{"kick_eV": 7.466, "outcome": "HfF₄(OH₂) comes clear, but would fall back", "kicked_atoms_that_the_Hf_left_behind": ["F"], "after_fs": 560, "steps_calculated": 375, "highest_rise_of_the_group's_centre_Å": 3.99, "binding_that_remains_eV": 0.28, "spare_eV": -0.22, "drift_of_the_total_energy_%_of_the_kick": 11.7}, {"kick_eV": 7.877, "outcome": "HfF₃(OH) hadn't come clear when the time ran out, though any bonds to the slab were stretched far or broken", "kicked_atoms_that_tore_off_the_Hf": ["H"], "kicked_atoms_that_the_Hf_left_behind": ["F"], "others_that_flew_clear_and_were_taken_out": ["HF, with 0.13 eV along the normal"], "after_fs": 862, "steps_calculated": 701, "highest_rise_of_the_group's_centre_Å": 3.14, "drift_of_the_total_energy_%_of_the_kick": 29.4}, {"kick_eV": 8.666, "outcome": "HfF₃(OH₂) comes clear, but would fall back", "kicked_atoms_that_the_Hf_left_behind": ["F"], "after_fs": 340, "steps_calculated": 227, "highest_rise_of_the_group's_centre_Å": 4.19, "kinetic_energy_along_the_normal_eV": 0.57, "binding_that_remains_eV": 2.11, "spare_eV": -1.58, "gained_by_changes_of_spin_state_eV": 0.03, "drift_of_the_total_energy_%_of_the_kick": 2.7}, {"kick_eV": 9.457, "outcome": "HfF₃(OH₂) comes clear, but would fall back", "kicked_atoms_that_the_Hf_left_behind": ["F"], "after_fs": 249, "steps_calculated": 166, "highest_rise_of_the_group's_centre_Å": 3.89, "kinetic_energy_along_the_normal_eV": 1.43, "binding_that_remains_eV": 2.08, "spare_eV": -0.74, "gained_by_changes_of_spin_state_eV": 0.02, "drift_of_the_total_energy_%_of_the_kick": 3.5}, {"kick_eV": 9.879, "outcome": "HfF₃(OH₂) comes clear, but would fall back", "kicked_atoms_that_the_Hf_left_behind": ["F"], "after_fs": 241, "steps_calculated": 161, "highest_rise_of_the_group's_centre_Å": 3.91, "kinetic_energy_along_the_normal_eV": 1.56, "binding_that_remains_eV": 2.15, "spare_eV": -0.69, "gained_by_changes_of_spin_state_eV": 0.03, "drift_of_the_total_energy_%_of_the_kick": 4.0}, {"kick_eV": 10.32, "outcome": "HfF₄(OH₂) leaves", "after_fs": 165, "steps_calculated": 110, "highest_rise_of_the_group's_centre_Å": 3.0, "kinetic_energy_along_the_normal_eV": 2.62, "binding_that_remains_eV": 0.29, "spare_eV": 2.23, "drift_of_the_total_energy_%_of_the_kick": 3.3}, {"kick_eV": 12.28, "outcome": "HfF₄(OH₂) leaves", "after_fs": 141, "steps_calculated": 94, "highest_rise_of_the_group's_centre_Å": 3.14, "kinetic_energy_along_the_normal_eV": 5.46, "binding_that_remains_eV": 0.15, "spare_eV": 5.19, "drift_of_the_total_energy_%_of_the_kick": 2.5}], "the_slowest_flight_that_left": {"about": "In r²SCAN, after the kick of 10.32 eV. The rise, the kinetic energy and the pull are along the normal, for the centre of mass of the kicked atoms with any ligands that hung on them, less any that have broken away. Their moment is that within the PAW spheres, which hold only part of it.", "columns": ["fs", "rise_Å", "kinetic_energy_eV", "the_cell's_potential_energy_eV", "pull_back_eV_per_Å", "moment_μB"], "rows": [[19.3, 0.5, 8.37, 1.62, 5.26, 0.0], [41.8, 1.0, 6.02, 2.96, 3.62, 0.0], [68.8, 1.52, 4.61, 4.06, 2.11, 0.0], [97.3, 2.01, 3.71, 5.68, 1.66, 0.0], [130.3, 2.52, 2.95, 6.27, 1.31, 0.0]], "hardest_pull_eV_per_Å": 5.35, "at_a_rise_of_Å": 0.43, "as_HfF₄(OH₂)_comes_clear": {"angle_from_the_normal_deg": 12, "kinetic_energy_of_its_sideways_motion_eV": 0.13, "kinetic_energy_of_its_rotation_and_vibration_eV": 0.44, "kinetic_energy_of_the_slab_eV": 1.02, "largest_move_of_an_atom_of_the_slab_Å": 2.1}}, "tests_of_the_method": {"The frozen removal energy in r²SCAN on a shifted 2×2 mesh": {"eV": 8.56, "difference_eV": 0.0, "difference_%": 0.0}}, "structure": {"about": "In Å, with atoms counted from 0.", "cell": [[11.045, 0.0, 0.0], [-0.301, 10.819, 0.0], [0.0, 0.0, 27.1]], "symbols": ["O", "O", "O", "Hf", "Hf", "O", "O", "O", "Hf", "O", "Hf", "Hf", "O", "O", "O", "O", "O", "Hf", "O", "Hf", "Hf", "O", "O", "O", "O", "O", "O", "Hf", "O", "O", "Hf", "O", "Hf", "Hf", "O", "Hf", "O", "O", "O", "Hf", "O", "H", "H", "O", "H", "H", "O", "H", "H", "O", "Hf", "O", "O", "O", "O", "O", "Hf", "Hf", "O", "O", "Hf", "O", "O", "Hf", "O", "O", "O", "O", "Hf", "O", "Hf", "O", "Hf", "O", "O", "O", "O", "Hf", "Hf", "Hf", "Hf", "O", "O", "F", "O", "Hf", "O", "O", "F", "O", "Hf", "F", "F", "F", "F", "F", "F", "H", "H", "H", "F", "F", "H", "F", "F"], "positions": [[4.261, 1.958, 4.916], [9.528, 8.735, 4.066], [10.165, 4.413, 4.75], [1.026, 4.792, 4.981], [-0.088, 9.996, 4.558], [4.146, 7.474, 2.655], [6.901, 8.256, 4.61], [1.971, 3.436, 3.627], [3.057, 7.979, 4.209], [5.046, 4.194, 6.951], [2.333, 1.742, 4.914], [5.618, 2.347, 6.356], [9.872, 0.572, 5.287], [7.57, 2.533, 5.751], [1.544, 9.102, 3.87], [0.983, 5.385, 6.872], [2.018, 6.307, 4.3], [8.725, 8.243, 5.782], [9.403, 6.454, 6.39], [8.717, 4.309, 6.109], [5.617, 9.168, 6.042], [10.53, 9.066, 6.431], [4.279, 2.08, 8.061], [5.564, 0.263, 6.567], [1.72, 0.124, 5.932], [3.958, 7.954, 6.117], [6.887, 7.56, 6.973], [8.797, 1.012, 6.78], [7.66, 9.826, 6.836], [9.74, 2.813, 7.216], [-0.152, 6.857, 7.828], [7.726, 4.499, 7.956], [0.732, 10.249, 7.7], [0.517, 3.438, 7.92], [1.548, 3.061, 6.13], [6.206, 5.764, 7.69], [1.466, 8.172, 7.661], [6.846, 1.814, 8.203], [5.192, 9.052, 8.168], [3.387, 7.977, 8.179], [6.962, 5.309, 5.578], [6.879, 6.044, 4.958], [6.892, 8.544, 3.691], [1.034, 0.885, 3.479], [0.503, 1.544, 3.021], [2.618, 3.776, 3.006], [4.565, 9.685, 4.312], [4.377, 10.627, 4.22], [3.936, 6.808, 2.0], [4.172, 6.144, 8.315], [3.964, 3.916, 8.756], [9.392, 8.089, 8.786], [9.988, 0.181, 8.222], [10.35, 5.062, 8.667], [5.779, 4.386, 9.576], [2.768, 10.192, 8.519], [5.297, 0.324, 8.65], [7.326, 8.689, 8.81], [0.979, 1.505, 8.349], [3.867, 2.96, 10.659], [7.509, 3.137, 9.612], [-0.048, 3.12, 10.3], [0.447, 6.901, 9.992], [5.045, 6.299, 13.502], [6.79, 6.821, 9.45], [0.434, 9.852, 9.728], [4.375, 0.336, 10.417], [6.705, 10.435, 9.62], [10.729, 1.024, 9.965], [8.361, 4.718, 10.754], [10.361, 5.119, 10.639], [8.831, 1.767, 10.223], [2.319, 10.188, 10.596], [2.037, 4.011, 9.186], [6.451, 2.058, 11.016], [7.938, 8.572, 10.895], [2.933, 8.19, 10.22], [10.037, 8.573, 10.692], [7.503, 6.598, 11.361], [7.843, 0.393, 11.392], [4.704, 1.601, 12.006], [1.535, 1.161, 10.978], [9.526, 10.475, 11.251], [6.078, -0.014, 12.407], [1.063, 4.999, 11.774], [1.926, 3.16, 11.144], [9.539, 6.782, 11.633], [5.928, 4.687, 14.688], [3.338, -0.117, 12.512], [0.926, 8.616, 11.993], [2.024, 6.821, 11.365], [3.163, 7.299, 12.99], [2.857, 2.468, 12.839], [5.42, 2.388, 13.666], [3.709, 4.926, 13.528], [3.488, 5.605, 10.86], [5.015, 7.346, 15.067], [6.873, 4.724, 14.886], [5.61, 4.721, 10.492], [11.999, 8.916, 12.914], [5.576, 7.523, 11.937], [5.994, 5.133, 11.947], [5.704, 3.765, 14.371], [8.381, 1.17, 13.069], [7.232, 6.61, 13.433]], "held_atoms": [0, 1, 2, 3, 4, 5, 6, 7, 8, 9, 10, 11, 12, 13, 14, 15, 16, 17, 18, 19, 20, 21, 22, 23, 24, 25, 26, 27, 28, 29, 30, 31, 32, 33, 34, 35, 36, 37, 38, 39, 40, 41, 42, 43, 44, 45, 46, 47, 48], "kicked_atoms": [63, 87, 97, 102, 94, 96, 91, 104], "direction_of_the_kick": [0, 0, 1], "moves_of_over_0.2_Å_by_the_end_of_the_trial_at_10.32_eV": {"O 62": [0.13, 0.01, 0.33], "Hf 63": [-0.17, -0.05, 3.05], "O 87": [-0.14, 0.06, 3.04], "O 89": [0.34, -0.03, 0.38], "Hf 90": [0.09, -0.02, 0.3], "F 91": [1.05, -0.63, 2.1], "F 92": [0.0, 0.22, 0.02], "F 93": [-0.12, -0.21, 0.15], "F 94": [-0.35, 0.19, 3.62], "F 95": [0.07, 0.04, 0.23], "F 96": [-0.55, 0.27, 2.74], "H 97": [-0.15, -0.22, 2.91], "H 99": [0.31, 0.14, 0.3], "F 100": [1.7, -0.1, 1.23], "F 101": [-0.13, 0.33, 0.1], "H 102": [-0.48, 0.19, 3.43], "F 104": [-0.59, 0.33, 2.95]}}, "notes_on_the_results": {"doubts": ["At 9.879 eV much binding remained where the trajectory stopped, 2.15 eV (22% of the kick). That usually means that the fragment still shares charge with the slab, which r²SCAN exaggerates. Any further loss to the slab is neglected."]}, "run_times": ["r²SCAN relaxation in VASP (105 atoms): 378 s on 32 vCPUs (AMD EPYC).", "single point in VASP (r²SCAN), 10 runs (97 to 105 atoms): 83 to 872 s each on 32 vCPUs (AMD EPYC, Intel Xeon).", "single points of a free atom or molecule in VASP, in several spin states (r²SCAN), 7 runs (7 to 8 atoms): 343 to 857 s each on 16 vCPUs (AMD EPYC, Intel Xeon).", "a leg of a r²SCAN trajectory in VASP, 28 runs (105 atoms): 488 to 4,809 s each on 32 vCPUs (AMD EPYC, Intel Xeon).", "single points in VASP (r²SCAN, r²SCAN+rVV10, PBEsol, RPBE), 2 runs (97 to 105 atoms): 126 to 215 s each on 32 vCPUs (AMD EPYC, Intel Xeon).", "single points of a free atom or molecule in VASP, in several spin states (r²SCAN, r²SCAN+rVV10, PBEsol, RPBE) (8 atoms): 573 s on 16 vCPUs (AMD EPYC).", "r²SCAN single point in VASP, with Bader's charges by critic2 (105 atoms): 103 s on 32 vCPUs (AMD EPYC).", "single points in VASP (r²SCAN, HSE06), 2 runs (97 to 105 atoms): 789 to 1,118 s each on 32 vCPUs (AMD EPYC).", "single points of a free atom or molecule in VASP, in several spin states (r²SCAN, HSE06) (8 atoms): 617 s on 16 vCPUs (AMD EPYC)."]}